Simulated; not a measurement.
{"subject": "A step of wet etching: the Si–O bond of Si(OH)₂–O in the ring Si(OH)₂O(SiH₂O)₂, attacked in water by H₂F₃⁻, with 3 further water molecules", "context": "The cluster is a free molecule that stands for one site of strained SiO₂, with no lattice to hold it. The etchant is met in concentrated HF. Clusters and etchants are crossed systematically, so this needn't be a workable etch, and one step's rate isn't a film's etch rate.", "cluster_smiles": "O[Si:1]1(O)O[SiH2]O[SiH2][O:2]1", "etchant_smiles": "[F-:3].F.F", "numbered_atoms": "1 is the centre, 2 leaves it, and 3 or an atom like it attacks. Protons on N, O, S and halogens are free to move, so the names are of the starting forms.", "total_charge": -1, "method": {"search": "A learned potential (OrbMol-v2), with a correction for the solvent that we fitted to DFT, searched at random for the complexes, intermediates and saddles, with protons passing directly or by way of the other molecules. It kept only paths on which the named etchant breaks the named bond, though a water may bind the centre too, and which leave the cluster's other bonds whole. So an attack by another of the molecules, on another bond or on a capping group may be faster. Most of that search ran on a quicker network that we taught to copy the potential, which then refined the lowest. All structures are closed shells, so no path by way of radicals, or of the solid's own electrons and holes, was searched.", "structures_and_vibrations": "B3LYP-D4 in PySCF, in a C-PCM continuum of water with SMD's radii (but at least 2 Å for metals), then converged the lowest candidates, followed each saddle downhill to both its ends by relaxations in short steps, and gave the vibrations, by differences of its forces. Its basis is def2-SVP on H to F, and def2-TZVP on heavier atoms without the main groups' f functions, with diffuse functions on N, chalcogens and halogens. Every structure, vibration and energy here is from DFT or beyond. ", "energies": "Final energies are single points by PySCF, in the def2-TZVPD basis with density fitting, in SMD's continuum of water at 25 °C, with SMD18's radii for Br and I and at least 2 Å for each metal. Elements past Kr have def2's scalar-relativistic core potentials, and there is no other relativity, no spin–orbit coupling and no counterpoise correction. The second continuum is C-PCM, with 1.2 times the van der Waals radii (1.32 Å for H, and at least 2.4 Å for metals) and no surface tensions. The values in a vacuum are on the same structures. There most ions with two or more negative charges don't bind their last electrons, which only the basis holds in. CCSD(T) is a composite estimate of its basis limit in a vacuum, with ωB97M-V's solvation energy added: Hartree–Fock in quadruple zeta, MP2's correlation extrapolated from triple and quadruple zeta (both by PySCF), and Psi4's DLPNO-CCSD(T) less its local MP2 in triple zeta, with its normal cut-offs, but for a tight one on pairs and looser ones on triples. The bases are jun-cc-pV(n+d)Z for H, B to F and Al to Cl, cc-pwCVnZ for the d block, and aug-cc-pwCVnZ less its highest diffuse shell for the heavier p block, with core potentials from Cu on. The d block's outer cores and the heavier p block's d shells are correlated, and other cores are frozen. On 14 small reactions of ours, the local approximation was 0.014 eV (0.6% of their mean size) from canonical CCSD(T) on average, and at most 0.04 eV (3%), and bound every complex a little too weakly.", "charges_and_bond_orders": "Charges, Wiberg's bond orders (both in intrinsic atomic orbitals) and frontier levels are ωB97M-V's in SMD. Atoms are numbered by their lines in that point's own structure, and angles are in degrees.", "free_energies": "A free energy adds to each method's energy the zero-point and thermal terms of a rigid rotor and harmonic oscillator, with Grimme's free-rotor entropy for soft modes, at 1 mol/L. Each state is the lowest arrangement that was found for it, with no symmetry number or entropy of conformers, so values are for one bond. Changes of conformer and of hydrogen bonds, the moves of protons away from an intermediate's centre or within the reactants' and products' complexes, and a metal's uptake of water are all taken to be fast.", "barriers_and_rates": "The barrier is the largest rise in free energy along the path, from the separate reactants, their complex, or any intermediate that is reached before that rise's top. B3LYP-D4, with estimated thermal terms, judges which minima off the path are so reached. But where such a minimum seemed deep enough to raise the barrier, and its way in lay within about 30 kJ/mol of that top, ωB97M-V at 25 °C settles it for all methods. Every method's barrier is along the path that is lowest by ωB97M-V, which needn't be its own lowest. Rates are Eyring's, with no tunnelling or recrossing. The continuum is that of pure water at 25 °C at every temperature, which is a rough stand-in for a hot or concentrated bath, and its own entropy is counted in the energy. Bringing molecules together costs a gas's entropy here, so a barrier from the separate reactants probably grows too fast with temperature, by roughly 15 kJ/mol in 100 K, and these rates give no reliable activation energy."}, "known_errors": "These calculations missed their check against measurements, in every method. On 31 measured rates of molecules in water, ωB97M-V's barriers are 13 kJ/mol (17%) off on average, which is over a hundredfold in rate. It orders 49 of 53 clearly different pairs of molecules' rates rightly, but its differences are about as far off as the measured ones are large. Against 19 etch rates of Si, Ge and their compounds, each taken as one site's barrier, it's 27 kJ/mol (30%) off, and orders only 16 of 21 clear pairs rightly, so it doesn't predict selectivities. Its 22 activation energies are 30 kJ/mol (51%) too low on average. No molecule tested an oxidation, fluoride's attack on Si, or any bond of Si or Ge but Si–O, and nothing tested HfO₂, ZrO₂, a low-k film or any III–V compound but AlN. For Si–O bonds, ωB97M-V's barriers are 13 kJ/mol (19%) too high on average for four methylsiloxanes with H₃O⁺ and OH⁻, but 30 (30%) too low against six etch rates of silica. In our own tests, three new searches in place of the one, with an earlier and less thorough way of following them up, moved 102 barriers by 4 kJ/mol (6%) on average, 13 of them by over 10, and by at most 26. Converging and vibrating the structures again in a triple-zeta basis on every atom moved 21 smaller cases' barriers by 1.2 kJ/mol (1.4%) on average, and by at most 4. The forces leave out the grid's response. Adding it, on a finer grid, moved 34 structures' free energies by 0.3 kJ/mol on average (0.4% of a typical barrier), and by at most 3.", "separate_reactants": {"about": "The zero of every level is the cluster alone at 1 mol/L, and the etchant together with its waters at 1 mol/L, each in the continuum.", "cluster": {"centre": "Si2", "centre's_charge": 1.96, "centre's_neighbours": [{"atoms": "Si2–O8", "group": "O(Si), which leaves", "length_ang": 1.639, "bond_order": 0.71, "charge": -1.02, "hydrogen_bonds_accepted": 0}, {"atoms": "Si2–O1", "group": "OH", "length_ang": 1.625, "bond_order": 0.77, "charge": -0.91, "hydrogen_bonds_accepted": 0, "angle_from_the_leaving_atom": 112}, {"atoms": "Si2–O3", "group": "OH", "length_ang": 1.625, "bond_order": 0.77, "charge": -0.91, "hydrogen_bonds_accepted": 0, "angle_from_the_leaving_atom": 112}, {"atoms": "Si2–O4", "group": "O(Si)", "length_ang": 1.639, "bond_order": 0.71, "charge": -1.02, "hydrogen_bonds_accepted": 0, "angle_from_the_leaving_atom": 106}], "highest_filled_eV": -10.869, "lowest_empty_eV": 0.649}, "etchant_with_its_waters": {"molecules": "HF₂⁻ + HF + 3 H₂O", "highest_filled_eV": -11.493}}, "mechanism": "associative: the centre takes a new group, and the bond breaks afterwards", "lowest_path_found": [{"point": "the reactants' complex", "molecules": "Si₃H₆O₅ + HF₂⁻ + HF + 3 H₂O", "free_energy_at_25_C_kJ_per_mol": {"ωB97M-V": 9.7, "PBE0-D3(BJ)": 6.8, "r²SCAN-D4": -0.9, "LC-ωPBE-D3(BJ)": 14.6, "ωB97M-V in C-PCM": 12.5}, "energy_without_thermal_terms_by_ωB97M-V_kJ_per_mol": -56.3, "centre": "Si2", "centre's_charge": 1.93, "centre's_neighbours": [{"atoms": "Si2–O8", "group": "O(Si), which leaves", "length_ang": 1.644, "bond_order": 0.69, "charge": -1.02, "hydrogen_bonds_accepted": 0}, {"atoms": "Si2–O1", "group": "OH", "length_ang": 1.614, "bond_order": 0.81, "charge": -0.94, "hydrogen_bonds_accepted": 0, "angle_from_the_leaving_atom": 113}, {"atoms": "Si2–O3", "group": "OH", "length_ang": 1.63, "bond_order": 0.75, "charge": -0.91, "hydrogen_bonds_accepted": 1, "angle_from_the_leaving_atom": 107}, {"atoms": "Si2–O4", "group": "O(Si)", "length_ang": 1.64, "bond_order": 0.71, "charge": -1.02, "hydrogen_bonds_accepted": 0, "angle_from_the_leaving_atom": 106}]}, {"point": "saddle 1", "what": "Between the two ends of its descents, Si2–F9 forms and H23 moves from O12 to F11.", "unstable_mode_per_cm": "159i", "that_mode_mostly_changes": ["Si2–F9"], "free_energy_at_25_C_kJ_per_mol": {"ωB97M-V": 52.7, "PBE0-D3(BJ)": 53.1, "r²SCAN-D4": 39.9, "LC-ωPBE-D3(BJ)": 56.3, "ωB97M-V in C-PCM": 61.7}, "energy_without_thermal_terms_by_ωB97M-V_kJ_per_mol": -16.1, "centre": "Si2", "centre's_charge": 1.91, "centre's_neighbours": [{"atoms": "Si2–O8", "group": "O(Si), which leaves", "length_ang": 1.646, "bond_order": 0.69, "charge": -1.02, "hydrogen_bonds_accepted": 0}, {"atoms": "Si2–O1", "group": "OH", "length_ang": 1.655, "bond_order": 0.71, "charge": -0.88, "hydrogen_bonds_accepted": 1, "angle_from_the_leaving_atom": 115}, {"atoms": "Si2–O3", "group": "OH", "length_ang": 1.64, "bond_order": 0.76, "charge": -0.91, "hydrogen_bonds_accepted": 0, "angle_from_the_leaving_atom": 117}, {"atoms": "Si2–O4", "group": "O(Si)", "length_ang": 1.668, "bond_order": 0.65, "charge": -1.03, "hydrogen_bonds_accepted": 0, "angle_from_the_leaving_atom": 102}, {"atoms": "Si2–F9", "group": "F", "length_ang": 2.286, "bond_order": 0.19, "charge": -0.68, "hydrogen_bonds_accepted": 1, "angle_from_the_leaving_atom": 82}], "other_changing_bonds": [{"atoms": "F11–H23", "length_ang": 1.292, "bond_order": 0.29}, {"atoms": "O12–H23", "length_ang": 1.093, "bond_order": 0.55}]}, {"point": "intermediate 1", "what": "an adduct", "molecules": "Si₃H₆O₅F⁻ + 2 HF + 3 H₂O", "free_energy_at_25_C_kJ_per_mol": {"ωB97M-V": 24.3, "PBE0-D3(BJ)": 30.0, "r²SCAN-D4": 17.3, "LC-ωPBE-D3(BJ)": 31.9, "ωB97M-V in C-PCM": 32.2}, "energy_without_thermal_terms_by_ωB97M-V_kJ_per_mol": -46.5, "centre": "Si2", "centre's_charge": 1.9, "centre's_neighbours": [{"atoms": "Si2–O8", "group": "O(Si), which leaves", "length_ang": 1.689, "bond_order": 0.63, "charge": -1.01, "hydrogen_bonds_accepted": 1}, {"atoms": "Si2–O1", "group": "OH", "length_ang": 1.705, "bond_order": 0.62, "charge": -0.82, "hydrogen_bonds_accepted": 1, "angle_from_the_leaving_atom": 116}, {"atoms": "Si2–O3", "group": "OH", "length_ang": 1.676, "bond_order": 0.71, "charge": -0.92, "hydrogen_bonds_accepted": 0, "angle_from_the_leaving_atom": 120}, {"atoms": "Si2–O4", "group": "O(Si)", "length_ang": 1.732, "bond_order": 0.56, "charge": -1.04, "hydrogen_bonds_accepted": 0, "angle_from_the_leaving_atom": 95}, {"atoms": "Si2–F11", "group": "F", "length_ang": 1.737, "bond_order": 0.48, "charge": -0.66, "hydrogen_bonds_accepted": 0, "angle_from_the_leaving_atom": 88}]}, {"point": "saddle 2", "what": "Between the two ends of its descents, Si2–O8 breaks and H28 moves from F9 to O8.", "unstable_mode_per_cm": "197i", "that_mode_mostly_changes": ["F9–H28", "O8–H28", "Si2–O8"], "free_energy_at_25_C_kJ_per_mol": {"ωB97M-V": 37.4, "PBE0-D3(BJ)": 40.4, "r²SCAN-D4": 27.3, "LC-ωPBE-D3(BJ)": 46.0, "ωB97M-V in C-PCM": 41.7}, "energy_without_thermal_terms_by_ωB97M-V_kJ_per_mol": -31.5, "centre": "Si2", "centre's_charge": 1.94, "centre's_neighbours": [{"atoms": "Si2–O8", "group": "OH(Si), which leaves", "length_ang": 2.148, "bond_order": 0.28, "charge": -0.94, "hydrogen_bonds_accepted": 0}, {"atoms": "Si2–O1", "group": "OH", "length_ang": 1.654, "bond_order": 0.72, "charge": -0.88, "hydrogen_bonds_accepted": 1, "angle_from_the_leaving_atom": 84}, {"atoms": "Si2–O3", "group": "OH", "length_ang": 1.654, "bond_order": 0.72, "charge": -0.88, "hydrogen_bonds_accepted": 1, "angle_from_the_leaving_atom": 84}, {"atoms": "Si2–O4", "group": "O(Si)", "length_ang": 1.631, "bond_order": 0.71, "charge": -1.01, "hydrogen_bonds_accepted": 0, "angle_from_the_leaving_atom": 89}, {"atoms": "Si2–F11", "group": "F", "length_ang": 1.654, "bond_order": 0.55, "charge": -0.63, "hydrogen_bonds_accepted": 0, "angle_from_the_leaving_atom": 174}], "other_changing_bonds": [{"atoms": "O8–H28", "length_ang": 1.166, "bond_order": 0.46}, {"atoms": "F9–H28", "length_ang": 1.185, "bond_order": 0.36}]}, {"point": "the products' complex", "molecules": "Si₃H₇O₅F + 2 F⁻ + H₃O⁺ + 2 H₂O", "free_energy_at_25_C_kJ_per_mol": {"ωB97M-V": -1.1, "PBE0-D3(BJ)": -6.4, "r²SCAN-D4": -17.9, "LC-ωPBE-D3(BJ)": 3.4, "ωB97M-V in C-PCM": 6.4}, "energy_without_thermal_terms_by_ωB97M-V_kJ_per_mol": -69.1, "centre": "Si2", "centre's_charge": 1.99, "centre's_neighbours": [{"atoms": "Si2–O8", "group": "OH(Si), which leaves", "length_ang": 4.218, "bond_order": 0, "charge": -0.94, "hydrogen_bonds_accepted": 0}, {"atoms": "Si2–O1", "group": "OH", "length_ang": 1.62, "bond_order": 0.77, "charge": -0.92, "hydrogen_bonds_accepted": 1}, {"atoms": "Si2–O3", "group": "OH", "length_ang": 1.606, "bond_order": 0.82, "charge": -0.95, "hydrogen_bonds_accepted": 0}, {"atoms": "Si2–O4", "group": "O(Si)", "length_ang": 1.622, "bond_order": 0.72, "charge": -1.02, "hydrogen_bonds_accepted": 0}, {"atoms": "Si2–F11", "group": "F", "length_ang": 1.613, "bond_order": 0.62, "charge": -0.59, "hydrogen_bonds_accepted": 0}]}], "barrier": {"at_25_C_kJ_per_mol": {"ωB97M-V": 52.7, "PBE0-D3(BJ)": 53.1, "r²SCAN-D4": 40.8, "LC-ωPBE-D3(BJ)": 56.3, "ωB97M-V in C-PCM": 61.7}, "range_over_the_methods_kJ_per_mol": 20.9, "that_range_as_percent_of_ωB97M-V's_barrier": 40, "by_ωB97M-V_it_runs": "from the separate reactants to saddle 1", "its_parts_by_ωB97M-V_kJ_per_mol": {"energy_in_a_vacuum": -66.5, "the_continuum": 50.4, "zero_point_energy": 9.7, "thermal_enthalpy": -3.2, "minus_T_times_entropy": 62.3}, "the_same_rise_by_the_structures'_B3LYP-D4_kJ_per_mol": 52.6}, "rates": [{"celsius": 25, "barrier_by_ωB97M-V_kJ_per_mol": 52.7, "log10_of_the_rate_per_second_with_1_mol_per_L_of_etchant": {"ωB97M-V": 3.6, "PBE0-D3(BJ)": 3.5, "r²SCAN-D4": 5.6, "LC-ωPBE-D3(BJ)": 2.9, "ωB97M-V in C-PCM": 2.0}, "log10_of_the_dilute_rate_constant_from_the_separate_reactants_by_ωB97M-V_L_per_mol_s": 3.6}, {"celsius": 80, "barrier_by_ωB97M-V_kJ_per_mol": 64.4, "log10_of_the_rate_per_second_with_1_mol_per_L_of_etchant": {"ωB97M-V": 3.3, "PBE0-D3(BJ)": 3.3, "r²SCAN-D4": 5.2, "LC-ωPBE-D3(BJ)": 2.8, "ωB97M-V in C-PCM": 2.0}}], "net_reaction": {"about": "That bond's reaction with the neutral reagent, between separate molecules in the continuum with no explicit water, each at 1 mol/L but for water, which is pure. Against eight measured equilibria, ωB97M-V's net reactions are 28 kJ/mol (109%) too favourable for the four in which HF replaces a borate's OH, and 6 (47%) off on average for the rest. Against the NBS tables (Wagman et al., J. Phys. Chem. Ref. Data 11, Suppl. 2, 1982), ωB97M-V in SMD hydrates a lone HF 14 kJ/mol (43%) too weakly, and a water 4 kJ/mol (16%) too strongly, which by itself makes the side with HF too high.", "smiles": "F + O[Si]1(O)O[SiH2]O[SiH2]O1 >> O[SiH2]O[SiH2]O[Si](O)(O)F", "free_energy_at_25_C_kJ_per_mol": {"ωB97M-V": -20.4, "PBE0-D3(BJ)": -22.1, "r²SCAN-D4": -27.4, "LC-ωPBE-D3(BJ)": -17.2, "CCSD(T)": -19.2, "ωB97M-V in C-PCM": -19.3}, "energy_without_thermal_terms_by_ωB97M-V_kJ_per_mol": -56.4}, "other_saddles_or_held_points": {"about": "These are the structures' own B3LYP-D4 energies, with no thermal terms, above the reactants' complex. None is on the paths above.", "list": [{"between": ["intermediate 1", "an adduct"], "is_a_saddle": true, "energy_kJ_per_mol": 42.6, "changing_bonds_ang": ["O–H 1.32", "F–H 1.13", "F–H 1.15", "O–H 1.45", "O–H 1.12", "O–H 1.05"]}, {"between": ["the reactants' complex", "an adduct"], "is_a_saddle": true, "energy_kJ_per_mol": 60.2, "changing_bonds_ang": ["Si–F 2.17", "F–H 1.33", "O–H 1.07"]}]}, "starts_in_the_search": 9034, "series": ["Si(OH)₂ in a ring of O and SiH₂, in which what changes is the ring's size", "Si(OH)₂–O in the ring Si(OH)₂O(SiH₂O)₂ with each etchant"], "structures_ang": {"the separate cluster": ["O 1.630 1.634 1.408", "Si 0.317 0.715 1.139", "O -0.512 0.855 2.529", "O 0.708 -0.841 0.806", "Si 0.437 -1.855 -0.472", "O -0.431 -0.987 -1.577", "Si -1.015 0.557 -1.584", "O -0.547 1.238 -0.152", "H 2.289 1.741 0.706", "H -1.347 0.377 2.639", "H -0.353 -3.014 -0.019", "H 1.727 -2.257 -1.061", "H -0.416 1.307 -2.703", "H -2.487 0.531 -1.656"], "the reactants' complex": ["O 0.249 0.399 2.143", "Si -0.183 1.110 0.760", "O 1.033 1.185 -0.323", "O -0.721 2.618 1.112", "Si -2.145 3.416 0.869", "O -3.156 2.356 0.106", "Si -2.974 0.789 -0.383", "O -1.438 0.349 0.020", "F -0.681 -3.119 0.000", "F 3.402 0.291 0.271", "F 3.040 -1.970 0.303", "O 0.958 -2.140 2.037", "O 0.572 -0.191 -2.674", "O 1.119 -2.540 -1.464", "H 0.528 -0.567 2.128", "H 0.285 -2.554 1.459", "H -2.724 3.800 2.170", "H -1.913 4.587 0.003", "H -3.941 -0.065 0.332", "H -3.147 0.708 -1.846", "H 1.950 0.900 -0.068", "H 1.771 -2.135 1.482", "H 3.251 -0.795 0.286", "H 1.236 0.060 -3.335", "H 0.741 0.397 -1.902", "H 0.084 -2.859 -0.665", "H 1.879 -2.333 -0.865", "H 0.925 -1.695 -1.954"], "saddle 1": ["O -0.904 -0.997 0.534", "Si -0.066 -0.248 1.750", "O -0.824 0.048 3.173", "O 0.913 -1.520 2.204", "Si 2.509 -1.861 2.149", "O 3.280 -0.499 1.615", "Si 2.670 0.972 1.176", "O 1.033 0.871 1.250", "F -1.535 1.399 1.152", "F -1.509 -1.529 -3.343", "F 0.610 1.453 -2.194", "O -1.479 2.041 -1.208", "O -3.167 0.401 -2.417", "O 0.334 -1.059 -1.933", "H -1.658 -0.470 0.227", "H -1.480 0.758 3.080", "H 2.770 -2.962 1.200", "H 3.002 -2.198 3.500", "H 3.089 1.279 -0.204", "H 3.143 1.999 2.125", "H -0.655 -1.333 -2.712", "H -1.482 1.793 -0.194", "H -0.509 1.794 -1.643", "H -2.149 1.434 -1.651", "H -3.789 -0.010 -1.796", "H -2.627 -0.343 -2.770", "H -0.030 -1.138 -1.020", "H 0.513 -0.071 -2.048"], "intermediate 1": ["O -0.425 -0.013 -1.849", "Si 1.141 -0.247 -1.215", "O 2.493 -0.519 -2.168", "O 0.831 -1.951 -1.161", "Si 0.771 -3.171 -0.109", "O 0.960 -2.535 1.415", "Si 1.231 -0.963 1.822", "O 1.306 -0.063 0.456", "F -1.623 2.411 -1.848", "F -2.305 -1.303 -1.131", "F 1.398 1.464 -1.375", "O 0.801 2.554 1.384", "O -2.666 0.033 1.231", "O -1.756 2.469 0.520", "H -0.728 0.918 -1.945", "H 2.933 0.301 -2.433", "H 1.869 -4.140 -0.339", "H -0.531 -3.871 -0.160", "H 2.512 -0.861 2.551", "H 0.112 -0.483 2.663", "H -1.475 -0.779 -1.465", "H -2.549 -0.531 0.436", "H 1.124 1.768 0.892", "H 1.284 3.305 1.007", "H -2.084 1.576 0.818", "H -2.108 -0.369 1.914", "H -1.690 2.452 -0.781", "H -0.826 2.547 0.869"], "saddle 2": ["O -0.053 1.033 -1.483", "Si -1.241 0.260 -0.630", "O -0.945 -1.165 0.153", "O -2.587 1.096 -0.243", "Si -3.407 2.029 0.816", "O -2.353 2.502 1.988", "Si -0.752 2.202 2.230", "O -0.270 1.135 1.074", "F 1.964 0.446 1.318", "F 2.729 -3.347 0.145", "F -1.852 -0.489 -1.972", "O 0.400 -3.096 -1.400", "O 3.196 -1.072 -0.392", "O 1.675 -0.914 -2.635", "H 0.507 1.631 -0.967", "H -0.567 -1.087 1.040", "H -4.495 1.244 1.432", "H -3.926 3.218 0.114", "H -0.007 3.475 2.112", "H -0.574 1.624 3.580", "H 2.954 -2.336 -0.068", "H 1.193 -1.727 -2.353", "H -0.126 -2.500 -0.824", "H 1.173 -3.337 -0.850", "H 2.726 -0.483 0.262", "H 2.719 -0.939 -1.255", "H 1.081 -0.182 -2.370", "H 0.836 0.780 1.178"], "the products' complex": ["O -0.756 -0.759 -1.628", "Si -1.748 -1.154 -0.408", "O -1.044 -1.727 0.917", "O -2.724 0.078 -0.005", "Si -2.876 1.396 0.961", "O -1.402 2.024 1.282", "Si -0.109 2.137 2.297", "O 0.947 0.910 2.095", "F 2.408 0.829 0.001", "F 1.253 -2.730 1.055", "F -2.712 -2.291 -1.023", "O 0.509 1.505 -1.636", "O 2.683 -1.581 -0.461", "O 1.380 -2.131 -2.680", "H -0.300 0.146 -1.624", "H -0.118 -2.140 0.942", "H -3.531 0.993 2.223", "H -3.666 2.396 0.221", "H 0.523 3.443 2.004", "H -0.595 2.055 3.691", "H 2.044 -2.110 0.253", "H 0.537 -1.697 -2.406", "H 1.262 1.319 -1.009", "H -0.015 2.203 -1.214", "H 2.587 -0.569 -0.279", "H 2.274 -1.762 -1.365", "H 1.659 -1.666 -3.484", "H 1.533 0.883 1.280"]}, "run_times": ["search by a learned potential (OrbMol-v2) plus a model of solvation (28 atoms): 748 s on 32 vCPUs (AMD EPYC).", "convergence of saddles, with the descents to their ends, by B3LYP-D4 in C-PCM water, in PySCF, 4 runs (28 atoms): 483 to 971 s each on 16 vCPUs (AMD EPYC, Intel Xeon).", "relaxation of the lowest candidates by B3LYP-D4 in C-PCM water, in PySCF, 4 runs (28 atoms): 431 to 555 s each on 16 vCPUs (AMD EPYC).", "vibrations by B3LYP-D4 in C-PCM water, in PySCF, 5 runs (28 atoms): 600 to 851 s each on 32 vCPUs (AMD EPYC).", "def2-TZVPD single points in PySCF, in four functionals in SMD water, and in ωB97M-V also in C-PCM and a vacuum, 8 runs (28 atoms): 660 to 837 s each on 8 vCPUs (AMD EPYC, Intel Xeon).", "search by a learned potential (OrbMol-v2) plus a model of solvation, 3 runs (14 to 16 atoms): 96 to 416 s each on 16 vCPUs (AMD EPYC, Intel Xeon).", "relaxation of the lowest candidates by B3LYP-D4 in C-PCM water, in PySCF, 2 runs (14 to 16 atoms): 115 to 287 s each on 8 vCPUs (AMD EPYC, Intel Xeon).", "vibrations by B3LYP-D4 in C-PCM water, in PySCF, 2 runs (14 to 16 atoms): 156 to 163 s each on 16 vCPUs (AMD EPYC).", "relaxation of the lowest candidates by B3LYP-D4 in C-PCM water, in PySCF, 2 runs (2 to 14 atoms): 12 to 109 s each on 4 vCPUs (AMD EPYC).", "vibrations by B3LYP-D4 in C-PCM water, in PySCF, 2 runs (2 to 14 atoms): 7 to 177 s each on 4 vCPUs (AMD EPYC).", "search by a learned potential (OrbMol-v2) plus a model of solvation (2 atoms): 11 s on 4 vCPUs (AMD EPYC).", "def2-TZVPD single points in PySCF, in four functionals in SMD water, and in ωB97M-V also in C-PCM and a vacuum, 4 runs (2 to 16 atoms): 11 to 259 s each on 4 vCPUs (AMD EPYC)."]}